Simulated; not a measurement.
{"formula": "Ca3CuZn2", "space_group": "Pnma", "property": "electric field gradients and quadrupole couplings", "method": {"name": "r²SCAN", "program": "dft", "known_error": "In our tests on 74 crystals, 83 quadrupole couplings of various elements lay typically 10% from the measured ones, and within 25% four times in five, though small ones can be far off."}, "notes": ["The gradients are for atoms at rest. Vzz is the tensor's principal value of largest size. A coupling is the size of eQVzz/h, for the isotope's tabulated quadrupole moment Q (Stone, IAEA, INDC(NDS)-0833, 2021). A site's number counts its element's sites in the structure's order."], "caution": "Some of these results are doubtful; see the notes after them.", "structure": {"cell": {"a": 11.982, "b": 4.29, "c": 12.016}, "sites": [["Ca", "4c", 0.0544, 0.25, 0.1247], ["Ca", "4c", 0.2122, 0.25, 0.8002], ["Ca", "4c", 0.3847, 0.25, 0.0592], ["Cu", "4c", 0.125, 0.25, 0.371], ["Zn", "4c", 0.295, 0.25, 0.4944], ["Zn", "4c", 0.4688, 0.25, 0.8143]], "relaxed_in": "r²SCAN", "starting_structure": "a calculated one from the Alexandria database"}, "values": {"sites": {"Ca1": {"Vzz_1e21_V_per_m2": -1.02, "asymmetry": 0.87, "isotope": "43Ca", "quadrupole_coupling_size_MHz": 1.0, "highest_NQR_line_MHz": 0.197}, "Ca2": {"Vzz_1e21_V_per_m2": -1.28, "asymmetry": 0.46, "isotope": "43Ca", "quadrupole_coupling_size_MHz": 1.26, "highest_NQR_line_MHz": 0.265}, "Ca3": {"Vzz_1e21_V_per_m2": 2.03, "asymmetry": 0.32, "isotope": "43Ca", "quadrupole_coupling_size_MHz": 2.0, "highest_NQR_line_MHz": 0.424}, "Cu": {"Vzz_1e21_V_per_m2": 3.26, "asymmetry": 0.01, "Vzz_axis": "at 86° to its shortest bond (to Zn)", "isotope": "63Cu", "quadrupole_coupling_size_MHz": 17.3, "highest_NQR_line_MHz": 8.66}, "Zn1": {"Vzz_1e21_V_per_m2": -2.78, "asymmetry": 0.57, "isotope": "67Zn", "quadrupole_coupling_size_MHz": 8.21, "highest_NQR_line_MHz": 2.33}, "Zn2": {"Vzz_1e21_V_per_m2": 4.62, "asymmetry": 0.62, "isotope": "67Zn", "quadrupole_coupling_size_MHz": 13.6, "highest_NQR_line_MHz": 3.84}}}, "ground_state": {"method": "r²SCAN", "program": "dft", "energy_above_hull_meV_per_atom": 7, "magnetic_order": "none"}, "notes_on_the_results": {"notes": ["Among the atoms of Cu, Vzz lies along 2 different directions.", "By Löwdin's projections, Cu's d orbitals hold 9.79 electrons, and dxy + dx²−y² − (dxz + dyz)/2 − dz² is −0.01, with z along the axis of Vzz. These counts move charge from anions to cations, so they compare only between sites with like neighbours, and to about 0.03 electron. A positive imbalance makes Vzz more positive, but uneven p orbitals, which aren't counted, often outweigh it.", "At Ca1, Ca2, Ca3, Zn1 and Zn2, a coarser mesh of k-points may change the gradient by up to a quarter, or by 0.04 × 10²¹ V/m² where it is small.", "Where the asymmetry is near 1, Vzz's sign and axis say little."]}, "run_times": {"this_property": ["r²SCAN single point with electric field gradients, 2 runs (24 atoms): 35 s (144 k-points) and 37 s (320 k-points) on 16 vCPUs.", "r²SCAN single point (24 atoms, 144 k-points): 26 s on 16 vCPUs (AMD EPYC).", "Together these used 26 vCPU-minutes."]}}